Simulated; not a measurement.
{"reaction": "[Co(C₃H₄N₂)(H₂O)₅]³⁺ + e⁻ ⇌ [Co(C₃H₄N₂)(H₂O)₅]²⁺", "what": "Reduction of Co(III) with 1 × imidazole, at a net charge of +3, to Co(II), with no proton", "ligand": {"name": "imidazole", "as_a_neutral_molecule": "C₃H₄N₂", "SMILES_without_its_movable_protons,_and_with_its_donors_numbered": "c1c[n-:1]c[n:2]1"}, "about": "An equilibrium in water at 25 °C and infinite dilution, of the sort that decides what wet etches, cleans and polishes dissolve and keep in solution. A complex here has one central atom, and is given in its lowest form found, with whatever number of bound waters that has. Ions and ligands are crossed to fill series, so many of these species would really precipitate, polymerise or react further, or form too slowly to be seen, and none of that is considered.", "series": ["Reduction of M(III) with 1 × imidazole, at a net charge of +3, to M(II), with no proton", "Reduction of Co(III) with 1 × L, at a net charge of +3, to Co(II), with no proton", "Reduction of Co(III) with n × imidazole, at a net charge of +3, to Co(II), with no proton", "Reduction of Co(III) with 1 × imidazole, at a net charge of q, to Co(II), with no proton"], "method": {"solvent": "There are two models of the water, both inside a continuum. The fuller one gives each solute 12 explicit outer waters, beyond any that are bound to its centre. The other has no outer waters. The continuum has no hydrogen bonds, and hydrates small or highly charged ions too weakly, so without outer waters a reaction that neutralises charge is often too favourable by many powers of ten.", "structures": "The learned potential OrbMol-v2, with a cheap continuum and corrections from DFT, searched the number of bound waters, the donors, the protons' places, the shape and the conformation. The lowest forms were then relaxed in B3LYP-D4 by PySCF, in C-PCM water with SMD's radii, with def2-SVP on H to F, def2-TZVP on heavier atoms (less the main groups' f functions), and diffuse functions on N, chalcogens and halogens. They were ranked by their free energy in ωB97M-V, the main method, less 8 kJ/mol for each bound water, which is our estimate of its gain from outer waters. The lowest was given outer waters, as were any close second and any likely form with one or two more bound waters, which may last only among outer ones. The lowest of those was then taken, by that method and the potential's vibrations, or by DFT's own where those were in doubt. It's used in every method. The model with no outer waters uses the form from which that cluster was begun, which needn't be its own lowest. Except under its clusters, a species is described below as it is with no outer waters.", "outer_waters": "The learned potential searched about 250 arrangements of the outer waters on that form, and B3LYP-D4 relaxed the whole of the likeliest cluster in which the solute keeps its protons and ligands. Its vibrations are from one-sided differences of DFT's forces, less the potential's estimate of their anharmonic error. A solute X has the chemical potential of X(H₂O)₁₂, less that of (H₂O)₁₂ at a twelfth of the liquid's concentration. One minimum so stands for the liquid's many arrangements. Bound waters may come off as it relaxes, which leaves more than 12 outer ones, and those further ones are subtracted at water's own chemical potential. The solute's conformation isn't searched again among the waters, so it may keep an inner hydrogen bond that they would really open. A free ligand, or an ion with only water's ligands, usually has the mean of two or three independent searches. Any CCSD(T) value with outer waters is ωB97M-V's, plus what CCSD(T) changes in the reaction without them, in which each proton is for this counted as H₃O⁺ less H₂O. There is none if a species has another form among the waters.", "free_energies": "All methods share the terms for nuclear motion: a rigid rotor with B3LYP-D4's unscaled harmonic vibrations, from differences of its forces, with Grimme's free-rotor entropy for modes under about 100 cm⁻¹. Small imaginary wavenumbers, which waters' nearly free turns often give, count as real. The terms include the spin's multiplicity and the symmetry number, which for a complex and its clusters is that of its donors on the nearest ideal polyhedron, halved if it's chiral and its ligand isn't. A linear complex has the whole molecule's, if that is larger. Other forms, conformers and orbital degeneracy aren't counted. Solutes are at 1 mol/L, and water is the pure liquid.", "stand_ins": "So it searched again, with a closed-shell element standing in for the centre, for the forms of [Co(C₃H₄N₂)(H₂O)₅]³⁺. DFT relaxed both results with the real element, and the second was taken if it was clearly lower or a new form.", "energies": "Final energies are single points by PySCF, in the def2-TZVPD basis with density fitting, in SMD's continuum of water at 25 °C, with SMD18's radii for Br and I and at least 2 Å for each metal. Elements past Kr have def2's scalar-relativistic core potentials, and there is no other relativity, no spin–orbit coupling and no counterpoise correction. The second continuum is C-PCM, with 1.2 times the van der Waals radii (1.32 Å for H, and at least 2.4 Å for metals) and no surface tensions. The values in a vacuum are on the same structures. There most ions with two or more negative charges don't bind their last electrons, which only the basis holds in. Open shells are unrestricted. Several fillings of the centre's open shell were tried where its levels lie close. ", "water": "With outer waters, a water molecule's chemical potential is the step from (H₂O)₁₂ to (H₂O)₁₃, by the means of about 16 searches of each. Without them, it's that of one molecule in the continuum, at 55.34 mol/L.", "protons": "With outer waters, the proton's chemical potential is calculated, as the step from (H₂O)₁₂ to H⁺(H₂O)₁₂. Without them it isn't calculated: its hydration free energy is −1112.5 kJ/mol, which Tissandier and colleagues derived from measurements (as given by Kelly, Cramer and Truhlar, J. Phys. Chem. B 111, 408).", "electrons": "The electron is at the standard hydrogen electrode, with H₂ gas at 1 bar calculated in the same method.", "properties": "Charges, spins and Wiberg's bond orders are of ωB97M-V's orbitals in SMD, in intrinsic atomic orbitals that are built on the free atoms' Hartree–Fock orbitals. The frontier levels are that calculation's too, where the lowest empty one is often a diffuse state, and the dipole is about the centre of mass.", "tests": "Of 464 species that were searched again with twice the starts, 13 came out over 14 kJ/mol lower with outer waters, which is 2.5 powers of ten in a constant, and 13 as much higher. The largest fall was 25 kJ/mol. Of 925 searches of outer waters on ions that had several, 1 ended over 25 kJ/mol above their middle one, or the lower of two. Such a stray is left out, but wouldn't be noticed in a complex with a ligand, which nearly always has only one. In 189 reactions with no outer waters, ωB97M-V/def2-QZVPPD was 2.9 kJ/mol from the main method on average (4.2% of their free energies' mean size). In 189 reactions with no outer waters, ωB97M-V by Psi4 was 0.9 kJ/mol from the main method on average (1.3% of their free energies' mean size).", "runs": "The runs below include those on rival forms, whose warnings needn't apply to the forms that are used."}, "results": [{"model": "with 12 outer waters", "equation": "[Co(C₃H₄N₂)(H₂O)₅]³⁺ + e⁻ ⇌ [Co(C₃H₄N₂)(H₂O)₅]²⁺", "known_error": "Against 76 potentials that were measured, or follow from measured constants, ωB97M-V's values with 12 outer waters were 0.20 V off on average (34% of their mean size), with a mean error of +0.12. The other methods' average misses were: PBE0-D3(BJ) 0.19, r²SCAN-D4 0.31, CCSD(T) 0.08 (on 12). Between like-charged cases that differ only in the ion or the ligand, the 104 changes were off by 35% of their measured mean size, and 96% of the 83 of 0.2 V or more had the right sign. Within one oxidation state, the 46 changes were off by 14% of their measured mean size, and 100% of the 35 of 0.2 V or more had the right sign. The check of ωB97M-V, whose marks were 0.3 V, 50% and 85%, was passed. For the 11 with this case's charges, the mean error was +0.10, with a standard deviation of 0.11. For the 7 with this ion, the mean error was +0.07, with a standard deviation of 0.13. For the 2 with this ligand, the mean error was −0.08.", "scatter": "Independent searches of one solute's outer waters scatter by about 6 kJ/mol, which here is a standard deviation of about 0.08 in the value.", "standard potential against the hydrogen electrode, in V": {"ωB97M-V": 1.46, "PBE0-D3(BJ)": 1.71, "r²SCAN-D4": 0.74}, "agreement": "The 3 methods agree in sign, and span 0.97, or 66% of ωB97M-V's value. They share the structures and the model of the water, whose errors aren't in that spread."}, {"model": "with no outer waters", "equation": "[Co(C₃H₄N₂)(H₂O)₅]³⁺ + e⁻ ⇌ [Co(C₃H₄N₂)(H₂O)₅]²⁺", "known_error": "Against 76 potentials that were measured, or follow from measured constants, ωB97M-V's values with no outer waters were 0.47 V off on average (83% of their mean size), with a mean error of +0.43. The other methods' average misses were: PBE0-D3(BJ) 0.36, r²SCAN-D4 0.27, LC-ωPBE-D3(BJ) 0.44, CCSD(T) 0.29 (on 12). Between like-charged cases that differ only in the ion or the ligand, the 104 changes were off by 29% of their measured mean size, and 99% of the 83 of 0.2 V or more had the right sign. Within one oxidation state, the 46 changes were off by 18% of their measured mean size, and 100% of the 35 of 0.2 V or more had the right sign. The check of ωB97M-V, whose marks were 0.3 V, 50% and 85%, was missed. For the 11 with this case's charges, the mean error was +0.71, with a standard deviation of 0.29. For the 7 with this ion, the mean error was +0.54, with a standard deviation of 0.31. For the 2 with this ligand, the mean error was +0.56.", "standard potential against the hydrogen electrode, in V": {"ωB97M-V": 2.5, "PBE0-D3(BJ)": 2.52, "r²SCAN-D4": 1.68, "LC-ωPBE-D3(BJ)": 2.31}, "agreement": "The 4 methods agree in sign, and span 0.84, or 34% of ωB97M-V's value. They share the structures and the model of the water, whose errors aren't in that spread.", "in_another_continuum": {"ωB97M-V in C-PCM": 3.06}}], "free_energy's_parts_kJ_per_mol, with H₂ as the reductant": {"ωB97M-V energy in a vacuum": -79.5, "ωB97M-V SMD solvation": 1012.3, "the protons' cited hydration": -1112.5, "B3LYP-D4 nuclear motion, with spin and symmetry": -61.3, "total with no outer waters": -241.0, "ωB97M-V change to the model with outer waters": 100.6, "total with 12 outer waters": -140.5}, "species": [{"species": "[Co(C₃H₄N₂)(H₂O)₅]³⁺", "spin": "singlet", "spins_tried": ["singlet", "quintet"], "coordination_number": 6, "shape": "octahedral", "opposite_each_other": ["H₂O and H₂O", "H₂O and H₂O", "H₂O and ring N of C₃H₄N₂"], "bonds_to_the_centre": [{"donor": "ring N of C₃H₄N₂", "B3LYP-D4_lengths_Å": [1.9], "ωB97M-V_bond_orders": [0.51]}, {"donor": "H₂O", "B3LYP-D4_lengths_Å": [1.916, 1.918, 1.919, 1.922, 1.954], "ωB97M-V_bond_orders": [0.36, 0.35, 0.35, 0.35, 0.28]}], "ωB97M-V_charges_e": {"Co": 1.49, "C₃H₄N₂": 0.37, "H₂O, on average": 0.23}, "the_ligands'_movable_protons_are_on": {"ring N": 1}, "most_positive_proton": {"on": "O", "ωB97M-V_charge_e": 0.459, "B3LYP-D4_bond_length_Å": 0.976}, "ωB97M-V_levels_eV": {"highest filled": -9.731, "lowest empty": -1.366}, "ωB97M-V_dipole_D": 10.45, "ωB97M-V_SMD_solvation_energy_kJ_per_mol": -1854.8, "B3LYP-D4_zero_point_energy_kJ_per_mol": 541.0, "symmetry_number": 4, "searched": {"relaxations by the learned potential": 528, "constitutions ranked by DFT": 14, "forms that DFT began to relax": 18}, "other_forms": [{"form": "[Co(C₃H₄N₂)(H₂O)₅]³⁺", "spin": "quintet", "shape": "octahedral", "donors": {"ring N of C₃H₄N₂": 1, "H₂O": 5}, "the_ligands'_movable_protons_are_on": {"ring N": 1}, "free_energy_above_it_with_no_outer_waters_kJ_per_mol": {"ωB97M-V": -14.9, "PBE0-D3(BJ)": -27.3, "r²SCAN-D4": 38.0, "LC-ωPBE-D3(BJ)": -11.8}}, {"form": "[Co(C₃H₄N₂)(H₂O)₅]³⁺", "spin": "singlet", "shape": "octahedral", "donors": {"ring N of C₃H₄N₂": 1, "H₂O": 5}, "the_ligands'_movable_protons_are_on": {"ring N": 1}, "free_energy_above_it_with_no_outer_waters_kJ_per_mol": {"ωB97M-V": 0.2, "PBE0-D3(BJ)": -0.2, "r²SCAN-D4": -0.7, "LC-ωPBE-D3(BJ)": -0.5}}], "B3LYP-D4_harmonic_wavenumbers_cm⁻¹": "48 68 101 112 143 158 183 192 212 219 239 248 253 255 265 295 313 339 433 449 469 510 512 622 625 631 646 650 663 686 692 747 826 829 852 868 870 891 892 927 972 1079 1104 1145 1218 1287 1377 1469 1548 1582 1585 1590 1608 1609 1614 3287 3303 3308 3584 3680 3683 3687 3693 3700 3752 3756 3759 3761 3769", "B3LYP-D4_atoms_Å": "Co 0.000 0.000 0.000; C -1.558 -3.726 -0.562; C -1.375 -2.426 -0.952; N -0.579 -1.809 -0.001; C -0.289 -2.706 0.942; N -0.873 -3.870 0.624; H -2.108 -4.543 -1.019; H -1.749 -1.903 -1.826; H 0.316 -2.540 1.828; O 0.566 1.869 0.070; O -1.582 0.507 -0.962; O 0.988 -0.264 -1.622; O -0.870 0.279 1.684; O 1.581 -0.510 0.966; H 0.233 2.424 -0.659; H 1.049 0.537 -2.177; H -1.395 0.895 -1.837; H 2.389 -0.427 0.426; H -1.771 -0.091 1.747; H -0.812 -4.722 1.181; H 1.731 0.016 1.774; H 1.532 1.998 0.088; H -2.133 1.158 -0.488; H -0.947 1.228 1.896; H 0.675 -0.978 -2.207", "forms_compared_with_outer_waters": {"about": "Each is from its own search, and as DFT left it. Their free energies are by ωB97M-V and B3LYP-D4's vibrations, since the learned potential's were in doubt here.", "forms": [{"form": "[Co(C₃H₄N₂)(H₂O)₅]³⁺", "spin": "singlet", "shape": "octahedral", "donors": {"ring N of C₃H₄N₂": 1, "H₂O": 5}, "the_ligands'_movable_protons_are_on": {"ring N": 1}, "free_energy_kJ_per_mol": 0}, {"form": "[Co(C₃H₄N₂)(H₂O)₅]³⁺", "spin": "quintet", "shape": "octahedral", "donors": {"ring N of C₃H₄N₂": 1, "H₂O": 5}, "the_ligands'_movable_protons_are_on": {"ring N": 1}, "free_energy_kJ_per_mol": 62}]}, "its_clusters_with_outer_waters": [{"hydrogen_bonds_given_to_the_outer_waters": 10, "hydrogen_bonds_taken_from_them": 0, "ωB97M-V_charge_on_them_e": 0.9, "B3LYP-D4_bonds_to_the_centre_Å": {"ring N of C₃H₄N₂": [1.915], "H₂O": [1.915, 1.916, 1.922, 1.924, 1.926]}, "ωB97M-V_chemical_potential_less_that_with_no_outer_waters_kJ_per_mol": -109.6}], "the_first_cluster's_B3LYP-D4_atoms_Å": "Co 0.000 0.000 0.000; C -2.089 -3.513 0.260; C -1.786 -2.330 -0.361; N -0.795 -1.703 0.369; C -0.503 -2.478 1.408; N -1.272 -3.579 1.367; H -2.800 -4.296 0.015; H -2.207 -1.893 -1.260; H 0.235 -2.271 2.177; O 0.743 1.743 -0.336; O -1.608 0.558 -0.901; O 0.791 -0.735 -1.582; O -0.723 0.648 1.651; O 1.595 -0.506 0.944; H 0.484 2.145 -1.207; H 1.439 -0.162 -2.081; H -1.542 0.552 -1.897; H 2.420 -0.403 0.392; H -1.678 0.371 1.772; H -1.245 -4.336 2.048; H 1.745 0.055 1.768; H 1.711 1.913 -0.212; H -1.826 1.508 -0.675; H -0.694 1.643 1.734; H 0.212 -1.172 -2.258; O 3.297 2.596 -0.152; H 3.232 2.928 -1.075; H 3.747 1.725 -0.201; O 2.594 3.234 -2.764; H 1.616 3.342 -2.764; H 2.940 3.843 -3.433; O 2.092 3.498 2.123; H 2.560 4.220 2.570; H 2.597 3.306 1.297; O 2.725 0.518 -2.892; H 2.905 0.174 -3.779; H 2.733 1.506 -2.963; O -2.022 3.165 -0.461; H -1.558 3.357 0.389; H -2.920 3.516 -0.365; O 3.844 -0.094 -0.477; H 3.608 -0.017 -1.432; H 4.603 -0.694 -0.423; O -0.591 -1.888 -3.592; H -0.020 -2.313 -4.251; H -1.256 -2.554 -3.354; O -0.622 3.311 1.907; H -1.028 3.674 2.709; H 0.348 3.496 1.981; O -1.458 0.709 -3.577; H -2.310 0.849 -4.018; H -1.181 -0.209 -3.800; O -3.211 -0.195 1.993; H -3.589 -0.433 1.132; H -3.822 0.463 2.360; O -0.151 2.975 -2.556; H -0.883 3.295 -1.988; H -0.537 2.230 -3.065; O 2.121 0.920 3.103; H 1.412 0.822 3.758; H 2.109 1.876 2.854"}, {"species": "[Co(C₃H₄N₂)(H₂O)₅]²⁺", "spin": "quartet", "spins_tried": ["quartet"], "ωB97M-V_⟨S²⟩": 3.755, "coordination_number": 6, "shape": "octahedral", "opposite_each_other": ["H₂O and H₂O", "H₂O and H₂O", "H₂O and ring N of C₃H₄N₂"], "bonds_to_the_centre": [{"donor": "ring N of C₃H₄N₂", "B3LYP-D4_lengths_Å": [2.065], "ωB97M-V_bond_orders": [0.24]}, {"donor": "H₂O", "B3LYP-D4_lengths_Å": [2.133, 2.133, 2.148, 2.154, 2.155], "ωB97M-V_bond_orders": [0.15, 0.15, 0.15, 0.15, 0.15]}], "ωB97M-V_charges_e": {"Co": 1.42, "C₃H₄N₂": 0.14, "H₂O, on average": 0.09}, "ωB97M-V_spin_on_the_centre": 2.79, "the_ligands'_movable_protons_are_on": {"ring N": 1}, "most_positive_proton": {"on": "O", "ωB97M-V_charge_e": 0.434, "B3LYP-D4_bond_length_Å": 0.971}, "ωB97M-V_levels_eV": {"highest filled": -9.318, "lowest empty": 0.404}, "ωB97M-V_dipole_D": 9.57, "ωB97M-V_SMD_solvation_energy_kJ_per_mol": -842.6, "B3LYP-D4_zero_point_energy_kJ_per_mol": 514.0, "symmetry_number": 4, "searched": {"relaxations by the learned potential": 528, "constitutions ranked by DFT": 14, "forms that DFT began to relax": 19}, "other_forms": [{"form": "[Co(C₃H₄N₂)(H₂O)₄]²⁺", "spin": "quartet", "shape": "trigonal bipyramidal", "donors": {"ring N of C₃H₄N₂": 1, "H₂O": 4}, "the_ligands'_movable_protons_are_on": {"ring N": 1}, "free_energy_above_it_with_no_outer_waters_kJ_per_mol": {"ωB97M-V": 22.6, "PBE0-D3(BJ)": 17.9, "r²SCAN-D4": 22.6, "LC-ωPBE-D3(BJ)": 16.5}}], "B3LYP-D4_harmonic_wavenumbers_cm⁻¹": "25i 34 57 71 90 100 122 128 132 136 142 151 154 167 174 181 207 209 236 284 302 315 330 368 386 396 414 431 532 555 561 585 612 616 656 688 761 860 889 932 959 1074 1098 1136 1199 1281 1374 1454 1537 1576 1578 1580 1581 1585 1591 3269 3281 3290 3596 3748 3750 3751 3752 3755 3825 3827 3828 3828 3830", "B3LYP-D4_atoms_Å": "Co 0.000 0.000 0.000; C 1.997 3.432 1.529; C 1.811 2.439 0.600; N 0.772 1.625 1.013; C 0.336 2.116 2.168; N 1.054 3.205 2.508; H 2.698 4.260 1.581; H 2.349 2.257 -0.327; H -0.478 1.716 2.769; O -0.790 -1.685 -1.073; O -2.034 0.560 0.311; O -0.100 -1.118 1.839; O 0.015 1.003 -1.882; O 2.000 -0.687 -0.412; H 2.577 -0.779 0.363; H 0.741 -1.207 2.317; H -2.310 0.605 1.241; H 0.893 1.260 -2.208; H -1.170 -2.392 -0.527; H -0.451 -2.019 1.763; H -0.406 0.528 -2.617; H -0.165 -2.129 -1.670; H 0.916 3.763 3.349; H 2.055 -1.536 -0.878; H -2.689 -0.008 -0.126", "its_clusters_with_outer_waters": [{"hydrogen_bonds_given_to_the_outer_waters": 10, "hydrogen_bonds_taken_from_them": 4, "ωB97M-V_charge_on_them_e": 0.48, "B3LYP-D4_bonds_to_the_centre_Å": {"ring N of C₃H₄N₂": [2.089], "H₂O": [2.097, 2.122, 2.185, 2.19, 2.195]}, "ωB97M-V_chemical_potential_less_that_with_no_outer_waters_kJ_per_mol": -16.1}], "the_first_cluster's_B3LYP-D4_atoms_Å": "Co 0.000 0.000 0.000; C 2.745 3.072 1.192; C 2.390 1.994 0.420; N 1.107 1.603 0.753; C 0.693 2.427 1.707; N 1.656 3.326 1.997; H 3.653 3.668 1.239; H 2.967 1.482 -0.344; H -0.275 2.403 2.200; O -1.054 -1.815 -0.623; O -1.822 1.022 0.174; O -0.199 -0.691 2.074; O 0.231 0.556 -2.035; O 1.872 -1.120 -0.134; H 2.255 -1.209 0.767; H 0.706 -0.838 2.429; H -2.232 0.971 1.071; H 1.190 0.526 -2.273; H -1.435 -2.255 0.177; H -0.674 -1.552 2.115; H -0.200 -0.012 -2.726; H -0.390 -2.452 -0.989; H 1.583 4.067 2.692; H 1.723 -2.025 -0.492; H -2.538 0.931 -0.499; O -2.949 -1.643 -2.570; H -2.326 -1.795 -1.814; H -3.520 -2.424 -2.618; O -1.565 1.432 -5.429; H -0.871 1.842 -5.967; H -1.570 1.942 -4.579; O 2.515 -0.974 2.555; H 2.985 -0.149 2.757; H 2.937 -1.652 3.105; O 1.559 -2.129 -3.963; H 1.809 -2.610 -4.766; H 0.683 -1.706 -4.152; O -1.928 -2.786 1.768; H -2.787 -2.448 2.119; H -1.876 -3.721 2.013; O -0.823 -0.856 -4.112; H -1.087 -0.097 -4.688; H -1.653 -1.226 -3.736; O 1.033 -3.281 -1.564; H 1.262 -3.005 -2.488; H 1.143 -4.242 -1.519; O 2.860 -0.066 -2.565; H 2.798 -0.439 -1.662; H 2.556 -0.801 -3.141; O -3.622 0.891 -1.870; H -3.546 -0.044 -2.183; H -4.565 1.058 -1.722; O -2.526 0.723 2.794; H -3.160 -0.026 2.827; H -1.647 0.291 2.816; O -1.599 2.542 -2.913; H -0.852 2.022 -2.550; H -2.387 2.065 -2.575; O -4.196 -1.554 2.716; H -4.942 -1.502 2.096; H -4.581 -1.874 3.548"}], "run_times": ["a search by a learned potential (OrbMol-v2, with a cheap continuum), with single points and forces by B3LYP-D4 in C-PCM water in PySCF, 3 runs (25 to 28 atoms): 388 to 1,059 s each on 8 vCPUs (Intel Xeon).", "relaxation of the likeliest forms by B3LYP-D4 in C-PCM water, in PySCF, 3 runs (22 to 25 atoms): 392 to 1,603 s each on 8 vCPUs (AMD EPYC, Intel Xeon).", "a search by a learned potential (OrbMol-v2, with a cheap continuum and a closed-shell stand-in for the centre), with single points and forces by B3LYP-D4 in C-PCM water in PySCF (25 atoms): 741 s on 8 vCPUs (AMD EPYC).", "relaxation of the likeliest forms by B3LYP-D4 in C-PCM water, in PySCF, 3 runs (25 atoms): 1,679 to 4,192 s each on 16 vCPUs (AMD EPYC, Intel Xeon).", "a search by a learned potential (OrbMol-v2, with a cheap continuum), with single points by B3LYP-D4 in C-PCM water in PySCF, 3 runs (3 to 25 atoms): 18 to 561 s each on 8 vCPUs (AMD EPYC, Intel Xeon).", "relaxation of the likeliest forms by B3LYP-D4 in C-PCM water, in PySCF (3 atoms): 17 s on 4 vCPUs (AMD EPYC).", "vibrations by B3LYP-D4 in C-PCM water, in PySCF, 2 runs (2 to 3 atoms): 5 to 7 s each on 4 vCPUs (AMD EPYC).", "def2-TZVPD single points in PySCF, in four functionals in SMD water, and in ωB97M-V also in C-PCM and a vacuum, 14 runs (2 to 25 atoms): 5 to 3,295 s each on 4 vCPUs (AMD EPYC, Intel Xeon).", "def2-TZVPD single points in PySCF, with no result: 5,106 s on 4 vCPUs (AMD EPYC).", "vibrations by B3LYP-D4 in C-PCM water, in PySCF, 5 runs (22 to 25 atoms): 640 to 1,185 s each on 16 vCPUs (AMD EPYC).", "a search of outer waters by a learned potential (OrbMol-v2, with a cheap continuum), 3 runs (61 atoms): 836 to 1,441 s each on 32 vCPUs (AMD EPYC, Intel Xeon).", "relaxation with outer waters by B3LYP-D4 in C-PCM water, in PySCF, 3 runs (61 atoms): 1,267 to 3,636 s each on 32 vCPUs (AMD EPYC, Intel Xeon).", "def2-TZVPD single points in PySCF, in three functionals in SMD water, 3 runs (61 atoms): 1,400 to 4,128 s each on 32 vCPUs (AMD EPYC, Intel Xeon).", "vibrations with outer waters by B3LYP-D4 in C-PCM water, in PySCF, 13 runs (61 atoms): 1,593 to 2,890 s each on 32 vCPUs (AMD EPYC, Intel Xeon).", "relaxation by B3LYP-D4 in C-PCM water, in PySCF (2 atoms): 17 s on 4 vCPUs (AMD EPYC)."]}